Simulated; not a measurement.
{"conductor": "Mo (bcc)", "space_group": "Im-3m (229)", "shape": "a free-standing (100) film", "atoms_in_the_bare_cut's_repeat": "Mo4", "cover_on_the_upper_face": "Cl", "nominal_thickness_nm_at_r²SCAN's_lattice": 0.63, "series": ["The (100) films of Mo (bcc), with Cl on the upper face", "Covers on the 0.63 nm (100) film of Mo (bcc)"], "about": "The ballistic conductance counts the channels that are open along the current, with the atoms at rest. It's the most that this perfect periodic structure could pass, with ideal contacts, and isn't a resistivity: a real line conducts far less once it's longer than a mean free path, and roughness can scatter its surface's states most.", "method": "Plane-wave PAW DFT in VASP, in r²SCAN, PBEsol and RPBE, at 450 eV, with the datasets Cl and Mo_pv, about 13 Å of vacuum and no dipole correction. The structure is r²SCAN's, and in PBEsol and RPBE it's scaled evenly to that method's own bulk volume, without being relaxed again. The self-consistent run, which gives the work function, has a Gaussian smearing of 0.06 eV, and k-points that span 60 Å or more. In its fixed potential we took the bands and their slopes at 4890 k-points in r²SCAN, on a mesh that is 4 times as fine near the Fermi level. Our own script then continued each level linearly across its cell of that mesh, found the chemical potential at 300 K, and averaged the number of open channels over the electrons' energies. The bulk's values are calculated likewise, along the same direction. The nominal thickness is that of a layer that holds the conductor's atoms at the bulk's mean volume for an atom. The adsorption energy is over the bare film and half of a molecule of Cl2, at 0 K and with no zero-point energy, so a negative one binds. 1 fΩ m² is 10⁻¹⁵ Ω m², and one quantum is 77.5 µS.", "structure_found_by": "It's a flat cut through the crystal. It keeps r²SCAN's bulk lattice along its plane, in the shortest repeat. PBEsol relaxed all its atoms, both as cut and from a shaken start with no symmetry. The shaken one ended no lower, to within 4 meV, so r²SCAN then relaxed the other. Longer repeats and other packings weren't searched, so it needn't be the lowest form, and a real film might reconstruct or break up. One Cl atom in each repeat was then set on the upper face at 6 places in turn, and the whole film was shaken and relaxed in PBEsol. Those ended up to 0.57 eV apart, and r²SCAN relaxed the lowest, in any symmetry that it nearly had and that cost it no energy. Other coverages, other orders and starts beneath the face weren't tried. The cover has one atom in each repeat of the bare film, or 10.1 per nm². It's perfectly ordered, so it changes the bands but scatters nothing. Its atoms lie 3.2 Å apart, in rows that are 3.2 Å apart and run at 0° to [001] and 45° to [011]. r²SCAN's relaxation has 0.1 eV of smearing, and k-points that span 40 Å or more. With those it also tried a start with parallel moments and one with mixed signs. No moment of 0.1 μB stayed that lowers the cell by 3 meV, so the final runs start with no spin. The bare film, with which it's compared, is magnetic.", "tests": "Our sums gave free electrons' exact conductance within 1% in one, two and three dimensions, but they can miscount at a node or a small gap, usually upwards, unless the mesh there is very fine. Several metals' bulk conductances are within about 1% of those that a second code, our DFT code, gave by another method, and CoSi's and CuAl2's within 3%. A finer mesh moved most tested bulks' by at most about 1%. In seven films, of Cu, Ru, Mo, NiAl, MoP, CoSi and NbAs, a cutoff of 600 eV, 5 Å more vacuum, denser k-points or a finer mesh for the bands moved r²SCAN's conductance by at most 1.1%, its excess energy by 0.4% and its work function by 0.03 eV (0.7%). ", "lab_check": "The conductance hasn't been checked against measurements. The work functions missed our check, on 24 clean faces of ten elements, in films of 1.5 nm or more, against Derry, Kern and Worth's recommended values (as arXiv:1902.07811 quotes them). On average r²SCAN's were 0.28 eV (5.9%) off, PBEsol's 0.20 eV (4.2%) and RPBE's 0.41 eV (8.7%), mostly too low, where our mark was 5%. Their changes between faces were 38 to 43% off, against a mark of 35%, though about 89% had the right sign.", "doubts": ["Some of these results are doubtful; see the notes after them."], "results": {"r²SCAN": {"ballistic_conductance_along": {"[001]": {"in_quanta_of_2e2_over_h_per_nm_of_width": 5.02, "per_area_of_the_cross_section_per_fOhm_m2": 0.616, "the_bulk's_per_fOhm_m2": 1.23, "over_the_bulk's": 0.5, "over_the_bare_film's": 0.515, "quanta_with_the_chemical_potential_shifted_by_eV": {"-0.2": 7.55, "-0.1": 5.84, "+0.1": 5.96, "+0.2": 6.99}, "conductivity_over_the_bulk's_if_all_states_had_one_lifetime": 0.292}, "[011]": {"in_quanta_of_2e2_over_h_per_nm_of_width": 5.32, "per_area_of_the_cross_section_per_fOhm_m2": 0.653, "the_bulk's_per_fOhm_m2": 1.15, "over_the_bulk's": 0.568, "over_the_bare_film's": 0.589, "quanta_with_the_chemical_potential_shifted_by_eV": {"-0.2": 7.32, "-0.1": 5.77, "+0.1": 6.55, "+0.2": 7.39}, "conductivity_over_the_bulk's_if_all_states_had_one_lifetime": 0.342}}, "density_of_states_at_the_chemical_potential_per_eV_and_atom_of_the_conductor": 0.533, "the_bulk's_density_of_states": 0.543, "mean_of_the_two_faces'_work_functions_eV": 4.33, "adsorption_energy_eV_per_atom": -2.92}, "PBEsol": {"lengths_scaled_by": 0.992, "ballistic_conductance_along": {"[001]": {"in_quanta_of_2e2_over_h_per_nm_of_width": 4.88, "per_area_of_the_cross_section_per_fOhm_m2": 0.604, "the_bulk's_per_fOhm_m2": 1.31, "over_the_bulk's": 0.46, "over_the_bare_film's": 0.435, "quanta_with_the_chemical_potential_shifted_by_eV": {"-0.2": 8.43, "-0.1": 6.56, "+0.1": 6.31, "+0.2": 7.18}, "conductivity_over_the_bulk's_if_all_states_had_one_lifetime": 0.264}, "[011]": {"in_quanta_of_2e2_over_h_per_nm_of_width": 5.57, "per_area_of_the_cross_section_per_fOhm_m2": 0.689, "the_bulk's_per_fOhm_m2": 1.23, "over_the_bulk's": 0.558, "over_the_bare_film's": 0.558, "quanta_with_the_chemical_potential_shifted_by_eV": {"-0.2": 7.94, "-0.1": 6.5, "+0.1": 7.08, "+0.2": 7.74}, "conductivity_over_the_bulk's_if_all_states_had_one_lifetime": 0.33}}, "density_of_states_at_the_chemical_potential_per_eV_and_atom_of_the_conductor": 0.555, "the_bulk's_density_of_states": 0.584, "mean_of_the_two_faces'_work_functions_eV": 4.37, "adsorption_energy_eV_per_atom": -2.82}, "RPBE": {"lengths_scaled_by": 1.0062, "ballistic_conductance_along": {"[001]": {"in_quanta_of_2e2_over_h_per_nm_of_width": 4.84, "per_area_of_the_cross_section_per_fOhm_m2": 0.59, "the_bulk's_per_fOhm_m2": 1.25, "over_the_bulk's": 0.474, "over_the_bare_film's": 0.44, "quanta_with_the_chemical_potential_shifted_by_eV": {"-0.2": 8.0, "-0.1": 6.27, "+0.1": 6.24, "+0.2": 7.02}, "conductivity_over_the_bulk's_if_all_states_had_one_lifetime": 0.275}, "[011]": {"in_quanta_of_2e2_over_h_per_nm_of_width": 5.38, "per_area_of_the_cross_section_per_fOhm_m2": 0.657, "the_bulk's_per_fOhm_m2": 1.17, "over_the_bulk's": 0.562, "over_the_bare_film's": 0.549, "quanta_with_the_chemical_potential_shifted_by_eV": {"-0.2": 7.65, "-0.1": 6.17, "+0.1": 6.89, "+0.2": 7.46}, "conductivity_over_the_bulk's_if_all_states_had_one_lifetime": 0.336}}, "density_of_states_at_the_chemical_potential_per_eV_and_atom_of_the_conductor": 0.58, "the_bulk's_density_of_states": 0.602, "mean_of_the_two_faces'_work_functions_eV": 4.2, "adsorption_energy_eV_per_atom": -2.34}}, "agreement_on_the_conductance_per_area": {"[001]": {"range_across_methods_as_percent_of_their_mean": 4, "it_is": "below the bulk's in every method"}, "[011]": {"range_across_methods_as_percent_of_their_mean": 5, "it_is": "below the bulk's in every method"}}, "inside_the_film": {"about": "In r²SCAN. The shares of the conductance along [001] weigh each state by its projections on the atoms' spheres, which favour d orbitals.", "layers": 4, "spacings_of_the_top_layers_in_the_bulk_and_here_A": [[1.577, 1.491], [1.577, 1.661], [1.577, 1.351]], "the_cover": {"atoms_per_nm2": 10.1, "height_over_the_conductor's_highest_atom_A": 1.86, "bonds_within_1.25_times_its_shortest_A": {"Mo": [2.4, 2.47]}, "percent_of_the_conductance": 1.8}, "percent_of_the_conductance_by_layer_from_the_top": [["Mo", 19.4], ["Mo", 17.8], ["Mo", 14.9], ["Mo", 46.1]]}, "structure_in_r²SCAN": {"repeat_A": [[3.1541, 0.0, 0.0], [0.0, 3.1541, 0.0]], "currents'_directions": {"[001]": [1.0, 0.0, 0.0], "[011]": [0.707, -0.707, 0.0]}, "atoms_A": [["Mo", 1.596, 1.898, 7.427], ["Mo", 0.065, 0.321, 8.778], ["Mo", 1.661, 1.898, 10.44], ["Mo", -0.064, 0.321, 11.931], ["Cl", 1.56, 0.322, 13.786]]}, "notes_on_the_results": {"doubts": ["Cl atoms this close in their rows probably repel one another, so they bind more weakly than in a sparser cover, and their overlap may be much of the change in conductance.", "Of the bare film. It has moments in r²SCAN, unlike the bulk in these runs. r²SCAN tends to overestimate a metal's moments, so they may be too large or spurious.", "Of the bare film. The methods differ by over half on the largest moment, which is part of their spread."]}, "run_times": ["r²SCAN relaxation of a bulk crystal, in VASP, 2 runs (1 atoms): 13 to 24 s each on 16 vCPUs (AMD EPYC).", "r²SCAN bands of a bulk crystal, in VASP (1 atoms): 185 s on 16 vCPUs (AMD EPYC).", "PBEsol relaxation of a bulk crystal, in VASP, 2 runs (1 atoms): 6 to 12 s each on 16 vCPUs (AMD EPYC).", "PBEsol bands of a bulk crystal, in VASP (1 atoms): 104 s on 16 vCPUs (AMD EPYC).", "RPBE relaxation of a bulk crystal, in VASP, 2 runs (1 atoms): 9 to 10 s each on 16 vCPUs (AMD EPYC).", "RPBE bands of a bulk crystal, in VASP (1 atoms): 79 s on 16 vCPUs (AMD EPYC).", "PBEsol relaxation of a film, in VASP, 9 runs (4 to 5 atoms): 30 to 846 s each on 16 vCPUs (AMD EPYC, Intel Xeon).", "r²SCAN relaxation of a film, in VASP, 3 runs (4 to 5 atoms): 95 to 453 s each on 16 vCPUs (AMD EPYC, Intel Xeon).", "r²SCAN single point of a film, in VASP, 6 runs (4 to 5 atoms): 144 to 584 s each on 16 vCPUs (AMD EPYC, Intel Xeon).", "r²SCAN bands of a film, in VASP, 2 runs (4 to 5 atoms): 2,200 to 4,435 s each on 16 vCPUs (AMD EPYC).", "r²SCAN single point of a bulk crystal, in VASP (1 atoms): 25 s on 16 vCPUs (Intel Xeon).", "PBEsol bands of a film, in VASP, 2 runs (4 to 5 atoms): 1,002 to 2,681 s each on 16 vCPUs (AMD EPYC).", "PBEsol single point of a film, in VASP, 2 runs (4 atoms): 89 to 98 s each on 16 vCPUs (AMD EPYC, Intel Xeon).", "PBEsol single point of a bulk crystal, in VASP (1 atoms): 27 s on 16 vCPUs (Intel Xeon).", "RPBE bands of a film, in VASP, 2 runs (4 to 5 atoms): 1,170 to 2,918 s each on 16 vCPUs (AMD EPYC, Intel Xeon).", "RPBE single point of a film, in VASP, 2 runs (4 atoms): 101 to 172 s each on 16 vCPUs (AMD EPYC, Intel Xeon).", "RPBE single point of a bulk crystal, in VASP (1 atoms): 15 s on 16 vCPUs (AMD EPYC).", "PBEsol relaxation of a film, in VASP, which ended unfinished (5 atoms): 1,000 s on 16 vCPUs (Intel Xeon).", "r²SCAN relaxation of a molecule, in VASP, 2 runs (2 atoms): 20 to 36 s each on 16 vCPUs (Intel Xeon).", "r²SCAN single point of a molecule, in VASP (2 atoms): 18 s on 16 vCPUs (AMD EPYC).", "PBEsol relaxation of a molecule, in VASP, 2 runs (2 atoms): 10 to 11 s each on 16 vCPUs (Intel Xeon).", "PBEsol single point of a molecule, in VASP (2 atoms): 6 s on 16 vCPUs (Intel Xeon).", "RPBE relaxation of a molecule, in VASP, 2 runs (2 atoms): 8 to 14 s each on 16 vCPUs (AMD EPYC).", "RPBE single point of a molecule, in VASP (2 atoms): 9 s on 16 vCPUs (AMD EPYC)."]}